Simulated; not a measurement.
{"formula": "Ti3O5", "space_group": "C2/c", "property": "shifts of the vibrations at Γ with pressure", "method": {"name": "harmonic modes at Γ, from force constants by displacements in r²SCAN+U, in cells with 1% less and more volume, with the shape and atoms relaxed, in the same magnetic order", "program": "The DFT code, with our own scripts for the modes and their slopes", "known_error": "We haven't tested a magnet's slopes against measurement, but in 14 insulators without moments, half of 62 measured slopes, all under 10 cm⁻¹ per GPa, were met within 0.4."}, "notes": ["A Grüneisen parameter is −d ln ν/d ln V, and a slope is that times the frequency over the bulk modulus, both at zero pressure and 0 K.", "A line whose frequency is imaginary or zero is given no shift.", "In our tests, two codes' Grüneisen parameters differed by up to 0.15 for lines above 170 cm⁻¹, and mostly by up to 0.4 for those from 90 to 150, and none under 90 was compared. For a line near 90 cm⁻¹ that pressure softens fast, they were −5.9 and −4.4.", "Polar modes are taken at their transverse frequencies.", "The cell's angles change too, so the axes' changes needn't add up to the volume's.", "A negative frequency is an imaginary one.", "The k-points can move a metal's low modes far: in our tests a denser mesh raised one by half in one metal, and made a large imaginary one real in another.", "The remaining notes are on the crystal's structure and ground state.", "A real form can lie above another if it is made at high pressure or temperature. DFT can also misrank two forms, as r²SCAN puts rutile above anatase, and hcp Co above bcc.", "r²SCAN+U can choose the wrong magnetic order, or give one to a crystal that really has none.", "A U can give moments to a compound with one d electron that really has none, as it does the metal SrVO₃, and VO₂, whose ions really pair."], "caution": "Some of these results are doubtful; see the notes after them.", "structure": {"cell": {"a": 10.406, "b": 5.056, "c": 7.191, "beta": 112.79}, "sites": [["Ti", "4a", 0, 0, 0], ["Ti", "8f", 0.1324, 0.4899, 0.227], ["O", "4e", 0, 0.1877, 0.25], ["O", "8f", 0.0744, 0.3348, 0.942], ["O", "8f", 0.1849, 0.1469, 0.6538]], "relaxed_in": "r²SCAN+U (U = 1.4 eV on Ti)", "starting_structure": "a measured one from the Crystallography Open Database"}, "values": {"highest_mode_slope_cm-1_per_GPa": null, "highest_mode_gruneisen_parameter": null, "least_gruneisen_parameter_of_modes_from_50_cm-1": null, "modes": [{"frequency_cm-1": -114, "symmetry": "Bu", "allowed_in": "infrared", "gruneisen_parameter": null, "slope_cm-1_per_GPa": null, "kinetic_energy_and_motion": "Ti 88%"}, {"frequency_cm-1": 157, "symmetry": "Bg", "allowed_in": "Raman", "gruneisen_parameter": null, "slope_cm-1_per_GPa": null, "kinetic_energy_and_motion": "Ti 54%, O 46%"}, {"frequency_cm-1": 163, "symmetry": "Au", "allowed_in": "infrared", "gruneisen_parameter": null, "slope_cm-1_per_GPa": null, "kinetic_energy_and_motion": "Ti 75%, O 25%"}, {"frequency_cm-1": 187, "symmetry": "Bu", "allowed_in": "infrared", "gruneisen_parameter": null, "slope_cm-1_per_GPa": null, "kinetic_energy_and_motion": "Ti 92%"}, {"frequency_cm-1": 188, "symmetry": "Ag", "allowed_in": "Raman", "gruneisen_parameter": null, "slope_cm-1_per_GPa": null, "kinetic_energy_and_motion": "Ti 70%, O 30%"}, {"frequency_cm-1": 209, "symmetry": "Au", "allowed_in": "infrared", "gruneisen_parameter": null, "slope_cm-1_per_GPa": null, "kinetic_energy_and_motion": "O 58%, Ti 42%"}, {"frequency_cm-1": 216, "symmetry": "Ag", "allowed_in": "Raman", "gruneisen_parameter": null, "slope_cm-1_per_GPa": null, "kinetic_energy_and_motion": "Ti 92%"}, {"frequency_cm-1": 230, "symmetry": "Bg", "allowed_in": "Raman", "gruneisen_parameter": null, "slope_cm-1_per_GPa": null, "kinetic_energy_and_motion": "O 57%, Ti 43%"}, {"frequency_cm-1": 232, "symmetry": "Au", "allowed_in": "infrared", "gruneisen_parameter": null, "slope_cm-1_per_GPa": null, "kinetic_energy_and_motion": "Ti 63%, O 37%"}, {"frequency_cm-1": 244, "symmetry": "Bu", "allowed_in": "infrared", "gruneisen_parameter": null, "slope_cm-1_per_GPa": null, "kinetic_energy_and_motion": "Ti 74%, O 26%"}, {"frequency_cm-1": 264, "symmetry": "Bu", "allowed_in": "infrared", "gruneisen_parameter": null, "slope_cm-1_per_GPa": null, "kinetic_energy_and_motion": "O 82%, Ti 18%"}, {"frequency_cm-1": 276, "symmetry": "Bu", "allowed_in": "infrared", "gruneisen_parameter": null, "slope_cm-1_per_GPa": null, "kinetic_energy_and_motion": "O 73%, Ti 27%"}, {"frequency_cm-1": 282, "symmetry": "Ag", "allowed_in": "Raman", "gruneisen_parameter": null, "slope_cm-1_per_GPa": null, "kinetic_energy_and_motion": "O 88%"}, {"frequency_cm-1": 296, "symmetry": "Bg", "allowed_in": "Raman", "gruneisen_parameter": null, "slope_cm-1_per_GPa": null, "kinetic_energy_and_motion": "Ti 79%, O 21%"}, {"frequency_cm-1": 302, "symmetry": "Au", "allowed_in": "infrared", "gruneisen_parameter": null, "slope_cm-1_per_GPa": null, "kinetic_energy_and_motion": "O 60%, Ti 40%"}, {"frequency_cm-1": 314, "symmetry": "Au", "allowed_in": "infrared", "gruneisen_parameter": null, "slope_cm-1_per_GPa": null, "kinetic_energy_and_motion": "Ti 60%, O 40%"}, {"frequency_cm-1": 320, "symmetry": "Bu", "allowed_in": "infrared", "gruneisen_parameter": null, "slope_cm-1_per_GPa": null, "kinetic_energy_and_motion": "O 86%"}, {"frequency_cm-1": 334, "symmetry": "Ag", "allowed_in": "Raman", "gruneisen_parameter": null, "slope_cm-1_per_GPa": null, "kinetic_energy_and_motion": "O 52%, Ti 48%"}, {"frequency_cm-1": 338, "symmetry": "Bg", "allowed_in": "Raman", "gruneisen_parameter": null, "slope_cm-1_per_GPa": null, "kinetic_energy_and_motion": "Ti 55%, O 45%"}, {"frequency_cm-1": 355, "symmetry": "Bg", "allowed_in": "Raman", "gruneisen_parameter": null, "slope_cm-1_per_GPa": null, "kinetic_energy_and_motion": "O 71%, Ti 29%"}, {"frequency_cm-1": 359, "symmetry": "Au", "allowed_in": "infrared", "gruneisen_parameter": null, "slope_cm-1_per_GPa": null, "kinetic_energy_and_motion": "Ti 90%"}, {"frequency_cm-1": 367, "symmetry": "Bu", "allowed_in": "infrared", "gruneisen_parameter": null, "slope_cm-1_per_GPa": null, "kinetic_energy_and_motion": "O 56%, Ti 44%; stretches Ti–O"}, {"frequency_cm-1": 391, "symmetry": "Au", "allowed_in": "infrared", "gruneisen_parameter": null, "slope_cm-1_per_GPa": null, "kinetic_energy_and_motion": "O 75%, Ti 25%; stretches Ti–O"}, {"frequency_cm-1": 408, "symmetry": "Bg", "allowed_in": "Raman", "gruneisen_parameter": null, "slope_cm-1_per_GPa": null, "kinetic_energy_and_motion": "O 89%"}, {"frequency_cm-1": 409, "symmetry": "Bu", "allowed_in": "infrared", "gruneisen_parameter": null, "slope_cm-1_per_GPa": null, "kinetic_energy_and_motion": "O 62%, Ti 38%"}, {"frequency_cm-1": 413, "symmetry": "Ag", "allowed_in": "Raman", "gruneisen_parameter": null, "slope_cm-1_per_GPa": null, "kinetic_energy_and_motion": "O 78%, Ti 22%"}, {"frequency_cm-1": 418, "symmetry": "Ag", "allowed_in": "Raman", "gruneisen_parameter": null, "slope_cm-1_per_GPa": null, "kinetic_energy_and_motion": "O 67%, Ti 33%; stretches Ti–O"}, {"frequency_cm-1": 425, "symmetry": "Bg", "allowed_in": "Raman", "gruneisen_parameter": null, "slope_cm-1_per_GPa": null, "kinetic_energy_and_motion": "O 95%"}, {"frequency_cm-1": 426, "symmetry": "Au", "allowed_in": "infrared", "gruneisen_parameter": null, "slope_cm-1_per_GPa": null, "kinetic_energy_and_motion": "O 57%, Ti 43%; stretches Ti–O"}, {"frequency_cm-1": 439, "symmetry": "Bu", "allowed_in": "infrared", "gruneisen_parameter": null, "slope_cm-1_per_GPa": null, "kinetic_energy_and_motion": "O 73%, Ti 27%; stretches Ti–O"}, {"frequency_cm-1": 454, "symmetry": "Au", "allowed_in": "infrared", "gruneisen_parameter": null, "slope_cm-1_per_GPa": null, "kinetic_energy_and_motion": "O 92%; stretches Ti–O"}, {"frequency_cm-1": 462, "symmetry": "Bg", "allowed_in": "Raman", "gruneisen_parameter": null, "slope_cm-1_per_GPa": null, "kinetic_energy_and_motion": "O 95%"}, {"frequency_cm-1": 465, "symmetry": "Ag", "allowed_in": "Raman", "gruneisen_parameter": null, "slope_cm-1_per_GPa": null, "kinetic_energy_and_motion": "O 94%; stretches Ti–O"}, {"frequency_cm-1": 465, "symmetry": "Bu", "allowed_in": "infrared", "gruneisen_parameter": null, "slope_cm-1_per_GPa": null, "kinetic_energy_and_motion": "O 67%, Ti 33%; stretches Ti–O"}, {"frequency_cm-1": 475, "symmetry": "Au", "allowed_in": "infrared", "gruneisen_parameter": null, "slope_cm-1_per_GPa": null, "kinetic_energy_and_motion": "Ti 73%, O 27%"}, {"frequency_cm-1": 478, "symmetry": "Ag", "allowed_in": "Raman", "gruneisen_parameter": null, "slope_cm-1_per_GPa": null, "kinetic_energy_and_motion": "O 96%"}, {"frequency_cm-1": 514, "symmetry": "Bg", "allowed_in": "Raman", "gruneisen_parameter": null, "slope_cm-1_per_GPa": null, "kinetic_energy_and_motion": "O 97%; stretches Ti–O"}, {"frequency_cm-1": 527, "symmetry": "Bu", "allowed_in": "infrared", "gruneisen_parameter": null, "slope_cm-1_per_GPa": null, "kinetic_energy_and_motion": "O 94%; stretches Ti–O"}, {"frequency_cm-1": 534, "symmetry": "Bg", "allowed_in": "Raman", "gruneisen_parameter": null, "slope_cm-1_per_GPa": null, "kinetic_energy_and_motion": "O 90%; stretches Ti–O"}, {"frequency_cm-1": 556, "symmetry": "Au", "allowed_in": "infrared", "gruneisen_parameter": null, "slope_cm-1_per_GPa": null, "kinetic_energy_and_motion": "O 89%; stretches Ti–O"}, {"frequency_cm-1": 560, "symmetry": "Ag", "allowed_in": "Raman", "gruneisen_parameter": null, "slope_cm-1_per_GPa": null, "kinetic_energy_and_motion": "O 94%; stretches Ti–O"}, {"frequency_cm-1": 588, "symmetry": "Bu", "allowed_in": "infrared", "gruneisen_parameter": null, "slope_cm-1_per_GPa": null, "kinetic_energy_and_motion": "O 90%; stretches Ti–O"}, {"frequency_cm-1": 624, "symmetry": "Ag", "allowed_in": "Raman", "gruneisen_parameter": null, "slope_cm-1_per_GPa": null, "kinetic_energy_and_motion": "O 93%; stretches Ti–O"}, {"frequency_cm-1": 625, "symmetry": "Au", "allowed_in": "infrared", "gruneisen_parameter": null, "slope_cm-1_per_GPa": null, "kinetic_energy_and_motion": "O 92%; stretches Ti–O"}, {"frequency_cm-1": 707, "symmetry": "Bg", "allowed_in": "Raman", "gruneisen_parameter": null, "slope_cm-1_per_GPa": null, "kinetic_energy_and_motion": "O 93%; stretches Ti–O"}], "bulk_modulus_GPa": 190, "percent_change_of_axes_for_1_percent_of_volume": {"a": 0.37, "b": 0.34, "c": 0.35}}, "ground_state": {"method": "r²SCAN+U", "program": "dft", "energy_above_hull_meV_per_atom": 14, "magnetic_order": "ferromagnetic", "kind_of_order_is_decided_in_this_method": false}, "notes_on_the_results": {"notes": ["An imaginary frequency means that in r²SCAN+U the crystal would distort along that vibration. Moving the atoms along the vibration at 114i cm⁻¹ would lower the space group to Cc.", "No shift counts as a value, since the structure is unstable as calculated.", "Its harmonic spectrum, by frozen waves, has a mode of 108i cm⁻¹ at Γ, so the crystal may distort at 0 K, and all of this is for the undistorted structure. r²SCAN can invent an imaginary mode in a magnetic metal: in our test it gave a stable ferromagnet (hcp Co) a large one, in two programs.", "The remaining notes are on the crystal's structure and ground state.", "The crystal lies 14 meV per atom above another structure of this formula, one from our own calculations in space group Cmc2_1.", "The magnetic order is undecided, since the lowest states are too close to rank with confidence."]}, "run_times": {"this_property": ["r²SCAN+U relaxation in a fixed cell, 7 runs (16 atoms, 480 k-points, spin-polarised): from 35 s (1 step) to 1.8 min (5 steps) on 16 vCPUs (AMD EPYC), summing to 8.2 min.", "r²SCAN+U finite-difference Γ-point phonons with their ground state, 3 runs (16 atoms, 480 k-points, spin-polarised): 51 to 62 min each on 16 vCPUs (AMD EPYC), summing to 2.8 h.", "Together these used 48 vCPU-hours."]}}